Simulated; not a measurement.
{"series": "Guests in place of Mo at the coincidence interface of tetragonal MoSi2(110) with Ta-terminated WC-type TaN(0001)", "what_changes": "the guest", "about": "These values are gathered from the members' own records, and the series may have further members that aren't given here. A pair of members is compared in the methods that have both. The methods disagree on it if two put it in opposite orders, each by more than any stated margin, and it's otherwise too close to tell if one is within that margin. Signs are counted likewise. A percentage is null where the mean size is within the margin. Agreement between methods doesn't show that they're right.", "quantities": [{"quantity": "segregation energy, in eV: the guest's lowest form at the interface less its lowest in the bulk, so negative where it's bound", "methods_and_checks": [{"for": ["Al in place of Mo", "Si in place of Mo", "P in place of Mo", "S in place of Mo", "Cl in place of Mo", "Ti in place of Mo", "Cu in place of Mo"], "about": "r²SCAN relaxations, from a learned potential's search, with the other methods as single points on those structures, scaled to their own lattices. They're at 0 K, with one guest in a small periodic cell. A guest is kept to its named sort of site, in the bulk too, though it may prefer another. In our tests on 6 cases at interfaces, twice the area moved the lowest segregation energy by 0.04 eV on average (8% of the mean size, and at most 0.11 eV), and the change in the work of separation by 0.07 eV on average (8% of the mean size, and at most 0.18 eV). Harder searches on other potentials found a form over 0.05 eV lower, in the bulk or at the interface, in none of 20 random cases, and on the faces in 4 of 20. None of those tests had a compound wire or SiO2. The perfect crystal's energy, from which a segregation energy counts, is corrected to a cell of 432 sites, by a method's own change there, or else by that of r²SCAN (or RPBE, for RPBE+D4). In MoSi2 and WSi2 a defect's energy can converge slowly with the cell's size. So a weak binding's sign may differ at a lower coverage. Too few measurements could be compared to pass or fail our segregation energies at interfaces. Against the only one, a loosely measured enthalpy at Al's interface with Al₂O₃, r²SCAN bound the guest too weakly, by 57% of the measured size."}, {"for": ["Mn in place of Mo"], "about": "r²SCAN relaxations, from a learned potential's search, with the other methods as single points on those structures, scaled to their own lattices. They're at 0 K, with one guest in a small periodic cell. A guest is kept to its named sort of site, in the bulk too, though it may prefer another. In our tests on 6 cases at interfaces, twice the area moved the lowest segregation energy by 0.04 eV on average (8% of the mean size, and at most 0.11 eV), and the change in the work of separation by 0.07 eV on average (8% of the mean size, and at most 0.18 eV). Harder searches on other potentials found a form over 0.05 eV lower, in the bulk or at the interface, in none of 20 random cases, and on the faces in 4 of 20. None of those tests had a compound wire or SiO2. The perfect crystal's energy, from which a segregation energy counts, is corrected to a cell of 432 sites, by a method's own change there, or else by that of r²SCAN (or RPBE, for RPBE+D4). In MoSi2 and WSi2 a defect's energy can converge slowly with the cell's size. So a weak binding's sign may differ at a lower coverage. Too few measurements could be compared to pass or fail our segregation energies at interfaces. Against the only one, a loosely measured enthalpy at Al's interface with Al₂O₃, r²SCAN bound the guest too weakly, by 57% of the measured size."}], "members": [{"member": "Al in place of Mo", "r²SCAN": -2.04, "PBEsol": -1.97, "RPBE": -1.88}, {"member": "Si in place of Mo", "r²SCAN": -3.74, "PBEsol": -3.47, "RPBE": -3.4}, {"member": "P in place of Mo", "r²SCAN": -3.91, "PBEsol": -3.56, "RPBE": -3.4}, {"member": "S in place of Mo", "r²SCAN": -3.5, "PBEsol": -3.18, "RPBE": -3.05}, {"member": "Cl in place of Mo", "r²SCAN": -3.25, "PBEsol": -2.83, "RPBE": -2.87}, {"member": "Ti in place of Mo", "r²SCAN": -0.48, "PBEsol": -0.41, "RPBE": -0.41}, {"member": "Mn in place of Mo", "r²SCAN": -0.98, "PBEsol": -0.82, "RPBE": -0.83}, {"member": "Cu in place of Mo", "r²SCAN": -2.41, "PBEsol": -2.28, "RPBE": -2.11}], "agreement": {"margin": 0.05, "PBEsol against r²SCAN": {"on_each_member's_sign": {"agree": 8, "disagree": 0}, "on_each_pair's_order": {"agree": 28, "disagree": 0}, "mean_difference": 0.224, "mean_absolute_difference_as_percent_of_the_mean_size": 8.8, "mean_absolute_difference_in_changes_between_members_as_percent_of_their_mean_size": 10.5}, "RPBE against r²SCAN": {"on_each_member's_sign": {"agree": 8, "disagree": 0}, "on_each_pair's_order": {"agree": 27, "disagree": 0, "too_close_to_tell": 1}, "mean_difference": 0.295, "mean_absolute_difference_as_percent_of_the_mean_size": 11.6, "mean_absolute_difference_in_changes_between_members_as_percent_of_their_mean_size": 12.3}}}, {"quantity": "change in the ideal work of separation, in eV for each guest, when the interface is parted into two free faces, with the guest on the face of the wire", "methods_and_checks": [{"for": ["Al in place of Mo", "Si in place of Mo", "P in place of Mo", "S in place of Mo", "Cl in place of Mo", "Ti in place of Mo", "Cu in place of Mo"], "about": "r²SCAN relaxations, from a learned potential's search, with the other methods as single points on those structures, scaled to their own lattices. They're at 0 K, with one guest in a small periodic cell. A guest is kept to its named sort of site, in the bulk too, though it may prefer another. In our tests on 6 cases at interfaces, twice the area moved the lowest segregation energy by 0.04 eV on average (8% of the mean size, and at most 0.11 eV), and the change in the work of separation by 0.07 eV on average (8% of the mean size, and at most 0.18 eV). Harder searches on other potentials found a form over 0.05 eV lower, in the bulk or at the interface, in none of 20 random cases, and on the faces in 4 of 20. None of those tests had a compound wire or SiO2. This sort missed its lab check, of the sign of a guest's effect on adhesion. With the guest in the lowest form that counted on either face, r²SCAN (in some cases r²SCAN+rVV10) had the right sign in 12 of 13 cases where it lowers a measured adhesion, and in 6 of 11 where it raises one (3 of 11 before we found values on oxides' faces unsound, and stopped counting them). With the guest kept on the wire's face those were 9 of 13 and 9 of 11. Most of the measurements are loose, and a bare face can be far more reactive than a real one."}, {"for": ["Mn in place of Mo"], "about": "r²SCAN relaxations, from a learned potential's search, with the other methods as single points on those structures, scaled to their own lattices. They're at 0 K, with one guest in a small periodic cell. A guest is kept to its named sort of site, in the bulk too, though it may prefer another. In our tests on 6 cases at interfaces, twice the area moved the lowest segregation energy by 0.04 eV on average (8% of the mean size, and at most 0.11 eV), and the change in the work of separation by 0.07 eV on average (8% of the mean size, and at most 0.18 eV). Harder searches on other potentials found a form over 0.05 eV lower, in the bulk or at the interface, in none of 20 random cases, and on the faces in 4 of 20. None of those tests had a compound wire or SiO2. This sort missed its lab check, of the sign of a guest's effect on adhesion. With the guest in the lowest form that counted on either face, r²SCAN (in some cases r²SCAN+rVV10) had the right sign in 12 of 13 cases where it lowers a measured adhesion, and in 6 of 11 where it raises one (3 of 11 before we found values on oxides' faces unsound, and stopped counting them). With the guest kept on the wire's face those were 9 of 13 and 9 of 11. Most of the measurements are loose, and a bare face can be far more reactive than a real one."}], "members": [{"member": "Al in place of Mo", "note": "In r²SCAN, on the faces, the cell without the guest is magnetic, which may be an artefact. The clean MoSi2 parts more easily within itself, so this isn't where the joint would break, and its own atoms may also gain by staying on the other face.", "r²SCAN": -1.08, "PBEsol": -1.07, "RPBE": -0.97}, {"member": "Si in place of Mo", "note": "In r²SCAN, on the faces, the cell without the guest is magnetic, which may be an artefact. The clean MoSi2 parts more easily within itself, so this isn't where the joint would break, and its own atoms may also gain by staying on the other face.", "r²SCAN": -0.45, "PBEsol": -0.51, "RPBE": -0.43}, {"member": "P in place of Mo", "note": "In r²SCAN, on the faces, the cell without the guest is magnetic, which may be an artefact. The clean MoSi2 parts more easily within itself, so this isn't where the joint would break, and its own atoms may also gain by staying on the other face.", "r²SCAN": -1.77, "PBEsol": -1.47, "RPBE": -1.74}, {"member": "S in place of Mo", "note": "In r²SCAN, on the faces, the cell without the guest is magnetic, which may be an artefact. The clean MoSi2 parts more easily within itself, so this isn't where the joint would break, and its own atoms may also gain by staying on the other face.", "r²SCAN": -3.01, "PBEsol": -2.75, "RPBE": -2.96}, {"member": "Cl in place of Mo", "note": "In r²SCAN, on the faces, the cell without the guest is magnetic, which may be an artefact. The clean MoSi2 parts more easily within itself, so this isn't where the joint would break, and its own atoms may also gain by staying on the other face.", "r²SCAN": -3.55, "PBEsol": -3.43, "RPBE": -3.53}, {"member": "Ti in place of Mo", "note": "In r²SCAN, on the faces, the cell without the guest is magnetic, which may be an artefact. The clean MoSi2 parts more easily within itself, so this isn't where the joint would break, and its own atoms may also gain by staying on the other face.", "r²SCAN": -0.44, "PBEsol": -0.4, "RPBE": -0.4}, {"member": "Mn in place of Mo", "r²SCAN": -0.39, "PBEsol": -0.06, "RPBE": -0.15}, {"member": "Cu in place of Mo", "note": "In r²SCAN, on the faces, the cell without the guest is magnetic, which may be an artefact. The clean MoSi2 parts more easily within itself, so this isn't where the joint would break, and its own atoms may also gain by staying on the other face.", "r²SCAN": -0.62, "PBEsol": -0.6, "RPBE": -0.58}], "agreement": {"margin": 0.05, "PBEsol against r²SCAN": {"on_each_member's_sign": {"agree": 8, "disagree": 0}, "on_each_pair's_order": {"agree": 26, "disagree": 0, "too_close_to_tell": 2}, "mean_difference": 0.127, "mean_absolute_difference_as_percent_of_the_mean_size": 10.1, "mean_absolute_difference_in_changes_between_members_as_percent_of_their_mean_size": 12.6}, "RPBE against r²SCAN": {"on_each_member's_sign": {"agree": 8, "disagree": 0}, "on_each_pair's_order": {"agree": 26, "disagree": 0, "too_close_to_tell": 2}, "mean_difference": 0.0688, "mean_absolute_difference_as_percent_of_the_mean_size": 4.9, "mean_absolute_difference_in_changes_between_members_as_percent_of_their_mean_size": 5.2}}}, {"quantity": "change in the ideal work of separation, in eV for each guest, when the interface is parted into two free faces, with the guest on the face of the other material", "methods_and_checks": [{"for": ["Al in place of Mo", "Si in place of Mo", "P in place of Mo", "S in place of Mo", "Cl in place of Mo", "Ti in place of Mo", "Cu in place of Mo"], "about": "r²SCAN relaxations, from a learned potential's search, with the other methods as single points on those structures, scaled to their own lattices. They're at 0 K, with one guest in a small periodic cell. A guest is kept to its named sort of site, in the bulk too, though it may prefer another. In our tests on 6 cases at interfaces, twice the area moved the lowest segregation energy by 0.04 eV on average (8% of the mean size, and at most 0.11 eV), and the change in the work of separation by 0.07 eV on average (8% of the mean size, and at most 0.18 eV). Harder searches on other potentials found a form over 0.05 eV lower, in the bulk or at the interface, in none of 20 random cases, and on the faces in 4 of 20. None of those tests had a compound wire or SiO2. This sort missed its lab check, of the sign of a guest's effect on adhesion. With the guest in the lowest form that counted on either face, r²SCAN (in some cases r²SCAN+rVV10) had the right sign in 12 of 13 cases where it lowers a measured adhesion, and in 6 of 11 where it raises one (3 of 11 before we found values on oxides' faces unsound, and stopped counting them). With the guest kept on the wire's face those were 9 of 13 and 9 of 11. Most of the measurements are loose, and a bare face can be far more reactive than a real one."}, {"for": ["Mn in place of Mo"], "about": "r²SCAN relaxations, from a learned potential's search, with the other methods as single points on those structures, scaled to their own lattices. They're at 0 K, with one guest in a small periodic cell. A guest is kept to its named sort of site, in the bulk too, though it may prefer another. In our tests on 6 cases at interfaces, twice the area moved the lowest segregation energy by 0.04 eV on average (8% of the mean size, and at most 0.11 eV), and the change in the work of separation by 0.07 eV on average (8% of the mean size, and at most 0.18 eV). Harder searches on other potentials found a form over 0.05 eV lower, in the bulk or at the interface, in none of 20 random cases, and on the faces in 4 of 20. None of those tests had a compound wire or SiO2. This sort missed its lab check, of the sign of a guest's effect on adhesion. With the guest in the lowest form that counted on either face, r²SCAN (in some cases r²SCAN+rVV10) had the right sign in 12 of 13 cases where it lowers a measured adhesion, and in 6 of 11 where it raises one (3 of 11 before we found values on oxides' faces unsound, and stopped counting them). With the guest kept on the wire's face those were 9 of 13 and 9 of 11. Most of the measurements are loose, and a bare face can be far more reactive than a real one."}], "members": [{"member": "Al in place of Mo", "note": "In r²SCAN, on the faces, the cell without the guest is magnetic, which may be an artefact. The clean MoSi2 parts more easily within itself, so this isn't where the joint would break, and its own atoms may also gain by staying on the other face.", "r²SCAN": -0.7, "PBEsol": -0.43, "RPBE": -0.57}, {"member": "Si in place of Mo", "note": "In r²SCAN, on the faces, the cell without the guest is magnetic, which may be an artefact. The clean MoSi2 parts more easily within itself, so this isn't where the joint would break, and its own atoms may also gain by staying on the other face.", "r²SCAN": -1.16, "PBEsol": -0.7, "RPBE": -0.99}, {"member": "P in place of Mo", "note": "In r²SCAN, on the faces, the cell without the guest is magnetic, which may be an artefact. The clean MoSi2 parts more easily within itself, so this isn't where the joint would break, and its own atoms may also gain by staying on the other face.", "r²SCAN": -3.14, "PBEsol": -2.83, "RPBE": -3.0}, {"member": "S in place of Mo", "note": "In r²SCAN, on the faces, the cell without the guest is magnetic, which may be an artefact. The clean MoSi2 parts more easily within itself, so this isn't where the joint would break, and its own atoms may also gain by staying on the other face.", "r²SCAN": -4.78, "PBEsol": -4.47, "RPBE": -4.59}, {"member": "Cl in place of Mo", "note": "In r²SCAN, on the faces, the cell without the guest is magnetic, which may be an artefact. The clean MoSi2 parts more easily within itself, so this isn't where the joint would break, and its own atoms may also gain by staying on the other face.", "r²SCAN": -5.52, "PBEsol": -5.34, "RPBE": -5.26}, {"member": "Ti in place of Mo", "note": "In r²SCAN, on the faces, the cell without the guest is magnetic, which may be an artefact. The clean MoSi2 parts more easily within itself, so this isn't where the joint would break, and its own atoms may also gain by staying on the other face.", "r²SCAN": 1.23, "PBEsol": 1.78, "RPBE": 1.35}, {"member": "Mn in place of Mo", "r²SCAN": 1.06, "PBEsol": 2.27, "RPBE": 1.47}, {"member": "Cu in place of Mo", "note": "In r²SCAN, on the faces, the cell without the guest is magnetic, which may be an artefact. The clean MoSi2 parts more easily within itself, so this isn't where the joint would break, and its own atoms may also gain by staying on the other face.", "r²SCAN": 0.44, "PBEsol": 0.55, "RPBE": 0.16}], "agreement": {"margin": 0.05, "PBEsol against r²SCAN": {"on_each_member's_sign": {"agree": 8, "disagree": 0}, "on_each_pair's_order": {"agree": 27, "disagree": 1}, "mean_difference": 0.425, "mean_absolute_difference_as_percent_of_the_mean_size": 18.9, "mean_absolute_difference_in_changes_between_members_as_percent_of_their_mean_size": 11.5}, "RPBE against r²SCAN": {"on_each_member's_sign": {"agree": 8, "disagree": 0}, "on_each_pair's_order": {"agree": 27, "disagree": 1}, "mean_difference": 0.143, "mean_absolute_difference_as_percent_of_the_mean_size": 9.4, "mean_absolute_difference_in_changes_between_members_as_percent_of_their_mean_size": 6.5}}}]}